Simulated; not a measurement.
{"formula": "Y2UPu3N6", "space_group": "C2/m", "property": "band gap", "method": {"name": "HSE06, without phonons or spin–orbit coupling", "program": "dft", "known_error": "In our tests HSE06 left no gap in two magnets that are measured to have one of about 1 eV or more."}, "notes": ["The calculation keeps the crystal's symmetry, so it could miss a gap that needs orbitals or charges to order, or atoms to pair.", "The remaining notes are on the crystal's structure and ground state.", "A partly filled 5f shell has several states in r²SCAN, and a calculation can end in one that is up to 0.1 eV per atom above the lowest, with another gap and another ranking of the magnetic orders. In our tests against measurement, r²SCAN bound U₂N₃ too strongly, by 0.12 to 0.15 eV per atom, though it had UN's formation energy right.", "The ground state's moments on uranium and plutonium are the spins alone, without the orbital moments that spin–orbit coupling brings. The real moments on uranium and plutonium, and their order, may be quite different, or they may vanish.", "r²SCAN puts the filled 5f levels of uranium and plutonium too high and the empty ones too low, so the real gap may be much wider than r²SCAN's.", "The ground state's two gaps alone don't show whether spin–orbit coupling has inverted the bands.", "r²SCAN can choose the wrong magnetic order, or give one to a crystal that really has none."], "caution": "Some of these results are doubtful; see the notes after them.", "values": {"band_gap_eV": 0.0}, "structure": {"cell": {"a": 6.012, "b": 10.406, "c": 6.095, "beta": 109.19}, "sites": [["Y", "4g", 0, 0.3335, 0], ["U", "2a", 0, 0, 0], ["Pu", "2d", 0, 0.5, 0.5], ["Pu", "4h", 0, 0.1708, 0.5], ["N", "4i", 0.238, 0, 0.7649], ["N", "8j", 0.2337, 0.1576, 0.2279]], "relaxed_in": "r²SCAN", "starting_structure": "a calculated one from the Alexandria database"}, "ground_state": {"method": "r²SCAN", "program": "dft", "energy_above_hull_meV_per_atom": 0, "band_gap_eV": 0.13, "band_gap_with_spin_orbit_eV": 0.06, "magnetic_order": "antiferromagnetic"}, "notes_on_the_results": {"notes": ["HSE06 closes the semilocal gap, though in our runs on magnetic salts it nearly always widened so narrow a gap, so its electrons may have settled in another state.", "HSE06's state is the lower of two that were found with the d or f orbitals filled differently, by 4 meV per atom.", "The remaining notes are on the crystal's structure and ground state.", "In its magnetic order, a distortion shifts atoms by up to 0.02 Å, which is averaged out in the structure that is given."]}, "run_times": {"this_property": ["HSE06 single point with band energies, 3 runs (24 atoms, 24 k-points, bands at 4 k-points, spin-polarised): 63 min to 4.8 h each on 16 vCPUs (Intel Xeon), summing to 7.1 h.", "PBEsol+U single point, 3 runs (24 atoms, 9 k-points, spin-polarised): 85 s to 8.7 min each on 4 vCPUs (Intel Xeon), summing to 12 min.", "PBEsol+U search for the lowest filling of the orbitals (24 atoms, 9 k-points, spin-polarised, light settings): 21 min on 4 vCPUs (Intel Xeon).", "HSE06 single point with band energies, with its SCF unconverged, 2 runs (24 atoms, 24 k-points, bands at 4 k-points, spin-polarised): 8.2 to 14 min each on 16 vCPUs (Intel Xeon).", "Together these used 122 vCPU-hours."]}}